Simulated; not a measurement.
{"formula": "CaPtTeO6", "space_group": "P312", "property": "phonon spectrum", "method": {"name": "harmonic phonons by finite displacements in r²SCAN", "program": "The DFT code for the forces and phonopy 4.13 for the interpolation, with our own scripts for the force constants and sums", "known_error": "In our tests of r²SCAN on insulators without moments, the highest optical frequency at Γ, without any longitudinal shift, was typically 1.3% from the measured one (91 crystals) and the entropy at 298 K 1.2% (62), with nine in ten within about 6 and 4%, but one soft polar mode was 30% too low."}, "notes": ["The force constants are from frozen waves at 4 distinct wavevectors, on a superlattice that is at least 10 Å across.", "The LO–TO splitting is from Born charges and ε∞ found by perturbation theory with r²SCAN.", "The optical frequencies at Γ are without the shift of the longitudinal modes.", "The sums over the modes are given whether or not the crystal survives to each temperature, and leave out anharmonicity and thermal expansion.", "An instability between the calculated wavevectors could be missed, as could a weak one to a uniform strain.", "The Debye temperature is that of a Debye spectrum with the same mean frequency, and can lie far from the usual one, which rests on the sound waves.", "The dispersion's lines are in the reciprocal axes of the conventional cell, and run from Γ up to the wave that doubles the primitive cell. A point with * is interpolated, which is least sure for the lowest branches, and can make a real mode imaginary. At ζ = 0 the longitudinal modes have their shift for that direction.", "The values leave out spin–orbit coupling.", "The remaining notes are on the crystal's structure and ground state.", "In our tests on compounds of Rh, Ir, Pd, Pt or Au with oxygen or a halogen, the gap in r²SCAN was typically 30 to 50% narrower than HSE06's, which may itself be too wide."], "values": {"has_imaginary_modes": false, "highest_frequency_cm-1": 696, "optical_frequencies_at_gamma_cm-1": [164, 195, 195, 202, 243, 243, 278, 301, 301, 330, 330, 349, 512, 512, 552, 587, 587, 596, 598, 598, 614, 668, 668, 678], "highest_longitudinal_frequency_at_gamma_cm-1": 692, "frequencies_at_zone_boundary_cm-1": {"A": [64, 64, 91, 179, 179, 186, 226, 226, 270, 272, 299, 299, 335, 341, 341, 517, 517, 558, 593, 593, 593, 595, 595, 664, 664, 682, 688], "L": [72, 84, 121, 171, 183, 186, 192, 226, 236, 263, 267, 301, 317, 348, 377, 518, 536, 542, 594, 606, 606, 613, 618, 623, 659, 670, 683], "M": [75, 99, 108, 165, 168, 203, 204, 207, 245, 269, 286, 290, 317, 340, 374, 519, 532, 556, 596, 598, 602, 605, 625, 636, 662, 668, 689]}, "dispersion_cm-1": {"(ζ, 0, 0)": {"ζ = 0": [0, 0, 0, 164, 195, 202, 213, 243, 244, 278, 301, 303, 330, 341, 349, 512, 552, 573, 587, 596, 597, 598, 614, 639, 668, 678, 692], "ζ = 1/4*": [44, 60, 116, 149, 183, 195, 199, 238, 242, 272, 286, 306, 329, 336, 363, 515, 539, 563, 588, 596, 604, 610, 611, 639, 668, 670, 692], "ζ = 1/2": [75, 99, 108, 165, 168, 203, 204, 207, 245, 269, 286, 290, 317, 340, 374, 519, 532, 556, 596, 598, 602, 605, 625, 636, 662, 668, 689]}, "(ζ, ζ, 0)": {"ζ = 0": [0, 0, 0, 164, 195, 202, 213, 243, 244, 278, 301, 303, 330, 341, 349, 512, 552, 573, 587, 596, 597, 598, 614, 639, 668, 678, 692], "ζ = 1/3*": [97, 103, 119, 150, 152, 205, 214, 218, 219, 273, 292, 297, 324, 329, 375, 519, 532, 557, 579, 591, 601, 624, 628, 635, 658, 674, 684], "ζ = 1/2": [75, 99, 108, 165, 168, 203, 204, 207, 245, 269, 286, 290, 317, 340, 374, 519, 532, 556, 596, 598, 602, 605, 625, 636, 662, 668, 689]}, "(0, 0, ζ)": {"ζ = 0": [0, 0, 0, 176, 195, 195, 228, 243, 243, 301, 301, 301, 330, 330, 349, 512, 512, 552, 587, 587, 596, 598, 598, 668, 668, 678, 692], "ζ = 1/4*": [43, 43, 64, 181, 184, 192, 231, 237, 243, 292, 298, 300, 334, 338, 343, 514, 515, 555, 587, 592, 595, 596, 597, 665, 667, 680, 690], "ζ = 1/2": [64, 64, 91, 179, 179, 186, 226, 226, 270, 272, 299, 299, 335, 341, 341, 517, 517, 558, 593, 593, 593, 595, 595, 664, 664, 682, 688]}}, "density_of_states": {"bin_width_cm-1": 40, "percent_of_modes": [0, 4, 5, 4, 9, 9, 7, 7, 6, 3, 0, 0, 4, 7, 8, 13, 9, 3]}, "mean_frequency_cm-1": 394, "mean_frequency_by_element_cm-1": {"Ca": 206, "Pt": 203, "Te": 255, "O": 480}, "debye_temperature_of_the_mean_frequency_K": 755, "widest_gap_cm-1": 130, "branch_groups": [{"branches": 15, "range_cm-1": [0, 382], "kinetic_energy_percent": {"O": 45, "Ca": 20, "Pt": 18, "Te": 17}}, {"branches": 3, "range_cm-1": [512, 573], "kinetic_energy_percent": {"O": 93}}, {"branches": 9, "range_cm-1": [579, 696], "kinetic_energy_percent": {"O": 94}}], "zero_point_energy_meV_per_atom": 73.2, "vibrational_free_energy_meV_per_atom": {"50 K": 73, "100 K": 72, "200 K": 64, "298 K": 49, "600 K": -30, "1000 K": -190}, "vibrational_entropy_J_per_K_mol_atoms": {"50 K": 1.1, "100 K": 4.1, "200 K": 11.2, "298 K": 17.6, "600 K": 32.1, "1000 K": 44.2}, "isochoric_heat_capacity_J_per_K_mol_atoms": {"50 K": 2.4, "100 K": 6.8, "200 K": 13.8, "298 K": 18.1, "600 K": 22.8, "1000 K": 24.1}, "isochoric_specific_heat_at_298_K_J_per_g_K": 0.356, "mean_on_site_force_constant_N_per_m": {"Ca": 109, "Pt": 734, "Te": 698, "O": 246}, "rms_displacement_along_one_axis_at_298_K_Å": {"Ca": 0.08, "Pt": 0.059, "Te": 0.061, "O": 0.082}, "rms_displacement_along_one_axis_at_0_K_Å": {"Ca": 0.047, "Pt": 0.026, "Te": 0.029, "O": 0.054}, "rms_displacement_by_axis_at_298_K_Å": {"Ca": {"c": 0.075, "perpendicular to c": 0.082}, "Pt": {"c": 0.07, "perpendicular to c": 0.053}, "Te": {"c": 0.072, "perpendicular to c": 0.054}, "O": {"c": 0.089, "perpendicular to c": 0.078}}}, "structure": {"cell": {"a": 5.204, "c": 5.017}, "sites": [["Ca", "1a", 0, 0, 0], ["Pt", "1d", "1/3", "2/3", 0.5], ["Te", "1f", "2/3", "1/3", 0.5], ["O", "6l", 0.3677, 0.0099, 0.7133]], "relaxed_in": "r²SCAN", "starting_structure": "a calculated one, made by putting other elements into a structure from the Materials Project or the Crystallography Open Database and relaxing it with the learned potential PET-OMat"}, "ground_state": {"method": "r²SCAN", "program": "dft", "energy_above_hull_meV_per_atom": 0, "magnetic_order": "none"}, "notes_on_the_results": {"notes": ["The zone's boundary is listed only where a wave doubles the cell. The softest mode there has 49% of its kinetic energy on Pt, 30% on Te and 22% on O, and moves the atoms mostly perpendicular to c."]}, "run_times": {"this_property": ["r²SCAN single point, 13 runs (9 atoms, 192 k-points): 13 to 22 s each on 4 vCPUs (AMD EPYC), summing to 3.9 min.", "r²SCAN single point, 34 runs (18 atoms, 96 k-points): 8 to 19 s each on 16 vCPUs, summing to 6.3 min.", "r²SCAN DFPT permittivity and Born charges with their ground state (9 atoms, 150 k-points, further k-points of its own for the field's response): 6 s on 16 vCPUs (AMD EPYC).", "phonopy, phonon spectrum and thermal properties from given force constants (9 atoms): 3 s on 4 vCPUs (AMD EPYC).", "phonopy, phonon density of states from given force constants (9 atoms): 2 s on 4 vCPUs (AMD EPYC).", "phonopy, phonon dispersion from given force constants (9 atoms): 2 s on 4 vCPUs (AMD EPYC).", "Together these used 2.0 vCPU-hours."]}}